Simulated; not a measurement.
{"formula": "Na2In2SiS6", "space_group": "Cc", "property": "relaxed structure and ground state", "method": {"name": "PBE", "program": "dft", "in_general": "The crystal is relaxed with density functional theory in a plane-wave PAW code, using PBE, a GGA functional, with spin. DFT starts from a learned potential's guess (PET-MAD or PET-OMat) where that lies near the starting structure, and from the starting structure too where the guess goes far. A few collinear magnetic orders are tried wherever a moment survives, and the relaxation keeps the starting symmetry unless such an order lowers it. All this is at 0 K, for perfectly ordered crystals, without zero-point energy, spin–orbit coupling, a Hubbard U or long-range dispersion forces."}, "values": {"volume_Å3_per_atom": 26.18, "density_g_per_cm3": 2.86, "formation_energy_eV_per_atom": -0.859, "band_gap_eV": 2.28, "least_direct_gap_eV": 2.28, "magnetic_order": "none"}, "structure": {"cell": {"a": 12.146, "b": 8.009, "c": 12.463, "beta": 108.14}, "sites": [["Na", "4a", 0, 0.0718, 0], ["Na", "4a", 0.2214, 0.2939, 0.6818], ["In", "4a", 0.0426, 0.4109, 0.3185], ["In", "4a", 0.3625, 0.051, 0.0177], ["Si", "4a", 0.2979, 0.213, 0.2607], ["S", "4a", 0.0241, 0.2792, 0.4914], ["S", "4a", 0.2255, 0.0036, 0.3212], ["S", "4a", 0.2248, 0.229, 0.0815], ["S", "4a", 0.2552, 0.4388, 0.335], ["S", "4a", 0.4219, 0.2051, 0.6345], ["S", "4a", 0.4836, 0.2162, 0.3096]], "relaxed_in": "PBE", "starting_structure": "a measured one from the Crystallography Open Database", "before_relaxation": {"space_group": "Cc", "cell": {"a": 11.983, "b": 7.786, "c": 12.126, "beta": 108.15}, "sites": [["Na", "4a", 0, 0.0696, 0], ["Na", "4a", 0.2175, 0.3169, 0.661], ["In", "4a", 0.0348, 0.4168, 0.3085], ["In", "4a", 0.3516, 0.0585, 0.0054], ["Si", "4a", 0.2909, 0.22, 0.2539], ["S", "4a", 0.0159, 0.2791, 0.4813], ["S", "4a", 0.216, 0.0031, 0.3085], ["S", "4a", 0.2194, 0.2454, 0.0715], ["S", "4a", 0.2478, 0.4441, 0.3333], ["S", "4a", 0.4147, 0.1982, 0.623], ["S", "4a", 0.4765, 0.2237, 0.3024]]}}, "measured": ["Measured at an unlisted temperature: a = 11.983 Å, b = 7.786 Å, c = 12.126 Å and β = 108.15° (Yohannan and Vidyasagar, Journal of Solid State Chemistry, 2016; COD 1561502). The relaxed volume is 7.2% larger. In the measured cell, the relaxed fractional coordinates put every atom within 0.24 Å of its measured place."], "notes_on_the_results": {"notes": ["Relaxed Na₂In₂SiS₆: space group Cc, 22 atoms in the primitive cell, 26.18 Å³ per atom, 2.86 g/cm³", "Neighbours: Na1 has 5 S at 2.81 to 3.04 Å [distorted NaS₅ trigonal bipyramid]. Na2 has 4 S at 2.77 to 2.94 Å [NaS₄ tetrahedron, angles 94 to 121°]. In1 and In2 have 4 S at 2.47 to 2.54 Å [InS₄ tetrahedron, angles 96 to 117°]. Si has 4 S (2 at 2.14, 1 at 2.15 and 1 at 2.17 Å) [SiS₄ tetrahedron, angles 104 to 115°]. S1 and S5 have 2 In at 2.47 to 2.49 Å (100 to 102° apart) and 2 Na at 2.77 to 2.83 Å. S2, S3 and S6 have 1 Si at 2.14 to 2.15 Å, 1 In at 2.51 to 2.54 Å (Si–S–In 101 to 105°) and 1 Na at 2.87 to 2.94 Å. S4 has 1 Si at 2.17 Å, 1 In at 2.54 Å and 2 Na at 2.81 and 3.04 Å. The shortest In–Si distance is 3.60 Å, Na–Si 3.65 Å, In–In 3.80 Å and Na–In 3.94 Å.", "DFT ends in this structure both from the starting structure and from a learned potential's guess.", "Formation energy: −0.859 eV per atom, from bcc Na (space group Im-3m), tetragonal In (space group I4/mmm), Si (space group Fd-3m) and orthorhombic S₈ (space group Fddd).", "Magnetism: no moments survive from a start with parallel spins.", "Band gap (PBE): 2.28 eV, direct, at Γ."]}, "run_times": {"this_calculation": ["The learned potential PET-MAD, first guess at the structure, which DFT may not use (22 atoms): 13 s on 4 vCPUs (AMD EPYC).", "PBE single point, 2 runs (22 atoms, 24 k-points, spin-polarised): 33 to 34 s each on 4 vCPUs (AMD EPYC).", "PBE single point (22 atoms, 75 k-points): 45 s on 16 vCPUs (Intel Xeon).", "PBE relaxation (22 atoms, 24 k-points, 6 steps): 8 s on 16 vCPUs (AMD EPYC).", "PBE relaxation (22 atoms, 15 k-points, 6 steps): 26 s on 4 vCPUs (AMD EPYC).", "PBE single point with band energies (22 atoms, 18 k-points, bands at 50 k-points): 15 s on 16 vCPUs (AMD EPYC).", "PBE single point with band energies (22 atoms, 18 k-points, bands at 5 k-points): 22 s on 4 vCPUs (AMD EPYC).", "Together these used 27 vCPU-minutes."]}}